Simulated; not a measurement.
{"formula": "SrCaSn", "space_group": "Pnma", "property": "shifts of the vibrations at Γ with pressure", "method": {"name": "harmonic modes at Γ, from force constants by perturbation theory in r²SCAN, in cells with 2% less and more volume, with the shape and atoms relaxed", "program": "The DFT code, with our own scripts for the modes and their slopes", "known_error": "In our tests on 14 insulators without moments, half of 62 measured slopes, all under 10 cm⁻¹ per GPa, were met within 0.4, and nine in ten within 1.1."}, "notes": ["A Grüneisen parameter is −d ln ν/d ln V, and a slope is that times the frequency over the bulk modulus, both at zero pressure and 0 K.", "In our tests, two codes' Grüneisen parameters differed by up to 0.15 for lines above 170 cm⁻¹, and mostly by up to 0.4 for those from 90 to 150, and none under 90 was compared. For a line near 90 cm⁻¹ that pressure softens fast, they were −5.9 and −4.4.", "Polar modes are taken at their transverse frequencies.", "The values leave out spin–orbit coupling."], "values": {"highest_mode_slope_cm-1_per_GPa": 6.9, "highest_mode_gruneisen_parameter": 1.17, "least_gruneisen_parameter_of_modes_from_50_cm-1": 0.6, "modes": [{"frequency_cm-1": 64, "symmetry": "Ag", "allowed_in": "Raman", "gruneisen_parameter": 0.6, "slope_cm-1_per_GPa": 1.3, "kinetic_energy_and_motion": "Sn 59%, Sr 33%"}, {"frequency_cm-1": 64, "symmetry": "Au", "allowed_in": "neither Raman nor infrared", "gruneisen_parameter": 1.6, "slope_cm-1_per_GPa": 3.3, "kinetic_energy_and_motion": "Sn 68%, Sr 23%"}, {"frequency_cm-1": 69, "symmetry": "B1u", "allowed_in": "infrared", "gruneisen_parameter": 1.2, "slope_cm-1_per_GPa": 2.5, "kinetic_energy_and_motion": "Sn 59%, Sr 22%, Ca 19%"}, {"frequency_cm-1": 70, "symmetry": "B3u", "allowed_in": "infrared", "gruneisen_parameter": 1.6, "slope_cm-1_per_GPa": 3.5, "kinetic_energy_and_motion": "Sr 81%, Sn 15%"}, {"frequency_cm-1": 77, "symmetry": "B3g", "allowed_in": "Raman", "gruneisen_parameter": 1.1, "slope_cm-1_per_GPa": 2.5, "kinetic_energy_and_motion": "Sn 75%, Sr 17%"}, {"frequency_cm-1": 78, "symmetry": "B1g", "allowed_in": "Raman", "gruneisen_parameter": 1.8, "slope_cm-1_per_GPa": 4.5, "kinetic_energy_and_motion": "Sr 68%, Sn 22%"}, {"frequency_cm-1": 79, "symmetry": "Ag", "allowed_in": "Raman", "gruneisen_parameter": 1.1, "slope_cm-1_per_GPa": 2.8, "kinetic_energy_and_motion": "Sr 62%, Sn 37%"}, {"frequency_cm-1": 81, "symmetry": "Au", "allowed_in": "neither Raman nor infrared", "gruneisen_parameter": 1.6, "slope_cm-1_per_GPa": 4.1, "kinetic_energy_and_motion": "Sr 77%, Sn 19%"}, {"frequency_cm-1": 86, "symmetry": "B1g", "allowed_in": "Raman", "gruneisen_parameter": 0.8, "slope_cm-1_per_GPa": 2.2, "kinetic_energy_and_motion": "Sn 71%, Sr 28%"}, {"frequency_cm-1": 87, "symmetry": "Ag", "allowed_in": "Raman", "gruneisen_parameter": 1.4, "slope_cm-1_per_GPa": 3.7, "kinetic_energy_and_motion": "Sr 57%, Sn 30%"}, {"frequency_cm-1": 87, "symmetry": "B3g", "allowed_in": "Raman", "gruneisen_parameter": 1.6, "slope_cm-1_per_GPa": 4.5, "kinetic_energy_and_motion": "Sr 83%, Sn 16%"}, {"frequency_cm-1": 89, "symmetry": "B2g", "allowed_in": "Raman", "gruneisen_parameter": 1.8, "slope_cm-1_per_GPa": 5.1, "kinetic_energy_and_motion": "Sr 87%"}, {"frequency_cm-1": 93, "symmetry": "B2u", "allowed_in": "infrared", "gruneisen_parameter": 2.1, "slope_cm-1_per_GPa": 6.0, "kinetic_energy_and_motion": "Sr 61%, Sn 38%"}, {"frequency_cm-1": 94, "symmetry": "B1u", "allowed_in": "infrared", "gruneisen_parameter": 1.5, "slope_cm-1_per_GPa": 4.5, "kinetic_energy_and_motion": "Sr 51%, Sn 47%"}, {"frequency_cm-1": 94, "symmetry": "B2g", "allowed_in": "Raman", "gruneisen_parameter": 0.7, "slope_cm-1_per_GPa": 1.9, "kinetic_energy_and_motion": "Sn 83%"}, {"frequency_cm-1": 95, "symmetry": "Ag", "allowed_in": "Raman", "gruneisen_parameter": 1.0, "slope_cm-1_per_GPa": 2.9, "kinetic_energy_and_motion": "Sn 58%, Sr 34%"}, {"frequency_cm-1": 96, "symmetry": "B3u", "allowed_in": "infrared", "gruneisen_parameter": 1.6, "slope_cm-1_per_GPa": 4.9, "kinetic_energy_and_motion": "Sr 58%, Sn 40%"}, {"frequency_cm-1": 99, "symmetry": "B2g", "allowed_in": "Raman", "gruneisen_parameter": 1.5, "slope_cm-1_per_GPa": 4.8, "kinetic_energy_and_motion": "Sn 50%, Sr 49%"}, {"frequency_cm-1": 109, "symmetry": "B3u", "allowed_in": "infrared", "gruneisen_parameter": 1.3, "slope_cm-1_per_GPa": 4.3, "kinetic_energy_and_motion": "Sn 78%"}, {"frequency_cm-1": 112, "symmetry": "B1u", "allowed_in": "infrared", "gruneisen_parameter": 1.6, "slope_cm-1_per_GPa": 5.6, "kinetic_energy_and_motion": "Sr 61%, Sn 29%"}, {"frequency_cm-1": 117, "symmetry": "B2g", "allowed_in": "Raman", "gruneisen_parameter": 1.0, "slope_cm-1_per_GPa": 3.5, "kinetic_energy_and_motion": "Sn 59%, Sr 38%"}, {"frequency_cm-1": 148, "symmetry": "B3u", "allowed_in": "infrared", "gruneisen_parameter": 1.3, "slope_cm-1_per_GPa": 6.2, "kinetic_energy_and_motion": "Ca 81%, Sn 16%"}, {"frequency_cm-1": 153, "symmetry": "B2g", "allowed_in": "Raman", "gruneisen_parameter": 1.0, "slope_cm-1_per_GPa": 4.9, "kinetic_energy_and_motion": "Ca 97%"}, {"frequency_cm-1": 159, "symmetry": "B1u", "allowed_in": "infrared", "gruneisen_parameter": 0.8, "slope_cm-1_per_GPa": 4.2, "kinetic_energy_and_motion": "Ca 71%, Sr 25%"}, {"frequency_cm-1": 163, "symmetry": "Ag", "allowed_in": "Raman", "gruneisen_parameter": 1.1, "slope_cm-1_per_GPa": 5.5, "kinetic_energy_and_motion": "Ca 83%"}, {"frequency_cm-1": 173, "symmetry": "B2u", "allowed_in": "infrared", "gruneisen_parameter": 1.41, "slope_cm-1_per_GPa": 7.7, "kinetic_energy_and_motion": "Ca 83%"}, {"frequency_cm-1": 174, "symmetry": "Au", "allowed_in": "neither Raman nor infrared", "gruneisen_parameter": 1.49, "slope_cm-1_per_GPa": 8.1, "kinetic_energy_and_motion": "Ca 86%"}, {"frequency_cm-1": 176, "symmetry": "Ag", "allowed_in": "Raman", "gruneisen_parameter": 1.56, "slope_cm-1_per_GPa": 8.6, "kinetic_energy_and_motion": "Ca 87%"}, {"frequency_cm-1": 180, "symmetry": "B1u", "allowed_in": "infrared", "gruneisen_parameter": 1.41, "slope_cm-1_per_GPa": 8.0, "kinetic_energy_and_motion": "Ca 83%"}, {"frequency_cm-1": 181, "symmetry": "B3u", "allowed_in": "infrared", "gruneisen_parameter": 1.11, "slope_cm-1_per_GPa": 6.3, "kinetic_energy_and_motion": "Ca 90%"}, {"frequency_cm-1": 182, "symmetry": "B3g", "allowed_in": "Raman", "gruneisen_parameter": 1.3, "slope_cm-1_per_GPa": 7.4, "kinetic_energy_and_motion": "Ca 91%"}, {"frequency_cm-1": 189, "symmetry": "B1g", "allowed_in": "Raman", "gruneisen_parameter": 1.36, "slope_cm-1_per_GPa": 8.1, "kinetic_energy_and_motion": "Ca 89%"}, {"frequency_cm-1": 189, "symmetry": "B2g", "allowed_in": "Raman", "gruneisen_parameter": 1.17, "slope_cm-1_per_GPa": 6.9, "kinetic_energy_and_motion": "Ca 87%"}], "bulk_modulus_GPa": 32, "percent_change_of_axes_for_1_percent_of_volume": {"a": 0.41, "b": 0.24, "c": 0.35}}, "structure": {"cell": {"a": 8.455, "b": 5.17, "c": 9.609}, "sites": [["Sr", "4c", 0.0211, 0.25, 0.1821], ["Ca", "4c", 0.1488, 0.25, 0.5714], ["Sn", "4c", 0.2652, 0.25, 0.8916]], "relaxed_in": "r²SCAN", "starting_structure": "a measured one from the Crystallography Open Database"}, "ground_state": {"method": "r²SCAN", "program": "dft", "energy_above_hull_meV_per_atom": 0, "magnetic_order": "none"}, "notes_on_the_results": {"notes": ["A separate calculation of its harmonic spectrum, by frozen waves, found no imaginary mode at its own wavevectors.", "The remaining notes are on the crystal's structure and ground state.", "At its size, the gap in r²SCAN is typically 20 to 40% too narrow, by our tests, and can be under half the real one."]}, "run_times": {"this_property": ["r²SCAN relaxation in a fixed cell, 6 runs (12 atoms, 90 k-points): from 9 s (1 step) to 19 s (4 steps) on 16 vCPUs (AMD EPYC), summing to 81 s.", "r²SCAN DFPT Γ-point phonons with their ground state, 3 runs (12 atoms, 90 k-points): 51 to 64 s each on 16 vCPUs (AMD EPYC), summing to 2.9 min.", "Together these used 69 vCPU-minutes."]}}